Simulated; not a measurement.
{"formula": "LiF", "space_group": "Fm-3m", "property": "a first look at the mean thermal expansion and, from orthorhombic up, each axis's", "method": {"name": "quasi-harmonic phonons in a learned potential, starting from the crystal as relaxed in r²SCAN", "program": "the learned potential PET-OMat", "settings": {"potential": "PET-OMat"}, "run_in": "PET-OMat", "by_quantity": ["bulk modulus: PET-OMat, Reuss's bound at 300 K, on a structure that the potential relaxed and DFT didn't", "Grüneisen parameter, linear thermal expansion: PET-OMat, quasi-harmonic to first order, on a structure that the potential relaxed and DFT didn't, at 300 K", "heat capacity: PET-OMat, quasi-harmonic to first order, at constant pressure, on a structure that the potential relaxed and DFT didn't, at 300 K"], "in_general": "The potential, not DFT, relaxes the crystal, whose phonons are calculated with it pulled and pushed. Grüneisen's relation gives the expansion, at the volume of 0 K. A potential's phonons can change erratically with strain. Which axis expands most is often wrong. The potential gives the forces and stresses. Our own scripts relax the crystal and take its compliance and force constants by finite differences, phonopy interpolates those, and the scripts sum over the modes.", "caveats": ["This first-order formula was chosen here over the full quasi-harmonic one because it matched measured expansions better, and this crystal may have been among those compared."]}, "notes": ["Thermal expansion, quasi-harmonic to first order, in the learned potential PET-OMat, which learned PBE. The potential itself relaxed the crystal, to 8.36 Å³ per atom, and every value here is for that structure, which DFT didn't relax. The phonons are on a dense mesh, with the crystal pulled and pushed a little. It leaves out electrons, spins, defects, melting and other changes of phase, and any anharmonicity beyond the modes' shift with strain."], "structure": {"cell": {"a": 3.99}, "sites": [["Li", "4a", 0, 0, 0], ["F", "4b", 0.5, 0.5, 0.5]], "relaxed_in": "r²SCAN", "starting_structure": "a measured one from the Crystallography Open Database"}, "values": {"mean_linear_thermal_expansion_at_300_K_by_a_learned_potential_in_10⁻⁶/K": 47.1, "mean_linear_thermal_expansion_from_300_to_1000_K_by_a_learned_potential_in_10⁻⁶/K": null, "mean_Grüneisen_parameter_at_300_K_by_a_learned_potential": 2.13, "thermal_pressure_coefficient_at_300_K_by_a_learned_potential_in_MPa/K": 8.63, "Reuss_bulk_modulus_at_300_K_by_a_learned_potential_in_GPa": "58.0 (and 65.0 at 0 K without vibrations)", "heat_capacity_at_constant_pressure_at_300_K_by_a_learned_potential_in_J/(K·mol_of_atoms)": 22.9, "thermal_expansion_along_a_at_300_K_by_a_learned_potential_in_10⁻⁶/K": 47.1, "thermal_expansion_along_b_at_300_K_by_a_learned_potential_in_10⁻⁶/K": 47.1, "thermal_expansion_along_c_at_300_K_by_a_learned_potential_in_10⁻⁶/K": 47.1}, "notes_on_the_results": {"notes": ["At 300 K the mean linear coefficient is 47.1 × 10⁻⁶/K. The mean coefficient is 19.4 at 100 K, 40.0 at 200 K and 50.1 at 400 K. By 500 K its mean length has changed by over 1.7%, beyond which this first-order theory isn't trusted. At face value, and if the crystal stays solid, it gives an average of 52.1 from 300 to 1000 K, which isn't counted as a result. The modes and the stiffness are kept as at 0 K, so a real crystal's coefficient usually rises further when hot.", "At 300 K the coefficient is the mean Grüneisen parameter, 2.13, times the heat capacity, 4.05 J/(K cm³), over three times the bulk modulus, 61.0 GPa by Reuss's bound, all at the volume that zero-point motion gives at 0 K. The first two multiply to the thermal pressure coefficient, by which the pressure rises at fixed volume: 8.63 MPa/K.", "The lowest third of the modes, at 200 cm⁻¹ on average and with 70% of their kinetic energy on F, have a Grüneisen parameter of 2.10, and add 16.9 × 10⁻⁶/K to the mean coefficient. For the middle third (267 cm⁻¹, 58% on Li) those are 2.67 and 20.3, and for the highest (407 cm⁻¹, 62% on Li) 1.54 and 9.9.", "Zero-point motion changes the static crystal's volume by +3.16%, and warming to 300 K by a further +2.47%. That takes the bulk modulus from the static crystal's 65.0 GPa to 58.0. The heat capacity at 300 K is 21.0 J/(K·mol of atoms) at constant volume, and 22.9 at constant pressure."]}, "run_times": {"this_calculation": ["The learned potential PET-OMat, relaxation (2 atoms): 7 s on 4 vCPUs (Intel Xeon).", "The learned potential PET-OMat, relaxation, and quasi-harmonic phonons in supercells (2-atom unit cell): 29 s on 4 vCPUs (Intel Xeon).", "Together these used 2.4 vCPU-minutes."]}}